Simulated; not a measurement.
{"formula": "Mo6AlSn", "space_group": "Pm-3", "property": "orbital make-up of the electronic states", "method": {"name": "r²SCAN, with Löwdin's projections of the states", "program": "our DFT code", "known_error": "In our tests on 61 crystals, our DFT code and VASP agreed within 0.05 eV on a centre and 1 point on a share nine times in ten, but another choice of orbitals often changes a share by 10 to 60% of itself, and typically moves a centre by 0.1 eV, or by 0.3 for an early metal's d and 0.7 for a metal's p."}, "notes": ["Our DFT code projects the states on free atoms' orbitals, made orthogonal by Löwdin's method, and our own script averages over energy, so counts and shares are approximate.", "A shell's centre is the mean energy of the middle 80% of its filled states, over all its element's atoms, and its marks are the means around their 10% and 90% points. Its count includes its share of the bonds, so a formally empty shell has one too.", "Energies are from the Fermi level, and states are counted down to −17 eV. A shell may have gaps between its marks, so its centre is a mean and needn't be a level. Weight in a distant band can pull a mark far out, and the centre too.", "Densities of states are of both spins, and are converged to about 5%, except beside narrow peaks and in dips. Those at the Fermi level are averaged over about 0.1 eV, so beside a steep edge they take in its tail.", "The rest of the states lies in shells that aren't named, such as most elements' outer s, or in no orbital, as between the atoms. Most metals' empty p shells aren't projected on, so their neighbours' counts and shares take in part of that weight.", "These states are calculated without spin–orbit coupling, which would split Sn 5p.", "The remaining notes are on the crystal's structure and ground state.", "r²SCAN puts grey tin, the reference for Sn, about 0.1 eV per atom too far below white tin, the metal (against the real difference in Mehl et al., arXiv:2010.07168). So a metal's formation energy can be about 0.1 eV too high for each Sn atom, as our fit to measured intermetallics also finds, with a wide scatter. That changes its energy above the hull only where elemental Sn is a competing phase."], "structure": {"cell": {"a": 5.025}, "sites": [["Mo", "6f", 0.2437, 0, 0.5], ["Al", "1a", 0, 0, 0], ["Sn", "1b", 0.5, 0.5, 0.5]], "relaxed_in": "r²SCAN", "starting_structure": "a guess, made by putting other elements into another crystal's structure, and relaxing or resizing it with learned potentials"}, "values": {"filled_shells": {"Mo 4d": {"electrons_per_atom": 5.3, "centre_eV": -2.72, "lower_mark_eV": -4.9, "upper_mark_eV": -0.9}, "Al 3p": {"electrons_per_atom": 2.2, "centre_eV": -3.26, "lower_mark_eV": -5.3, "upper_mark_eV": -1.2}, "Sn 5s": {"electrons_per_atom": 1.1, "centre_eV": -9.25, "lower_mark_eV": -9.9, "upper_mark_eV": -5.5}, "Sn 5p": {"electrons_per_atom": 2.8, "centre_eV": -4.15, "lower_mark_eV": -5.7, "upper_mark_eV": -1.6}}, "states_at_the_fermi_level_per_eV_per_atom": 0.55, "mean_states_per_eV_per_atom_in_ranges_from_the_fermi_level": {"−1.5 to 0 eV": 0.71, "−0.3 to 0 eV": 0.53, "0 to 0.3 eV": 0.49, "0 to 1.5 eV": 0.7}, "shares_at_the_fermi_level_percent": {"Mo 4d": 89, "Al 3p": 3, "Sn 5p": 3, "the rest": 5}, "states_at_the_fermi_level_per_eV_per_atom_of_its_element": {"Mo 4d": 0.65, "Al 3p": 0.13, "Sn 5s": 0.01, "Sn 5p": 0.12}}, "ground_state": {"method": "r²SCAN", "program": "our DFT code", "energy_above_hull_meV_per_atom": 32, "magnetic_order": "none"}, "notes_on_the_results": {"notes": ["Within 1.5 eV of the Fermi level the density of states, per eV and atom and averaged over about 0.1 eV, is highest (1.58) at −1.25 eV. It stays above half of that from −1.98 to −1.02 eV, which reaches beyond those 1.5 eV. Within 1.5 eV of the Fermi level it is lowest (0.28) at −0.75 eV."]}, "run_times": {"this_property": ["Our DFT code, r²SCAN single point with density of states (8 atoms, 7×7×7 k-mesh, 13×13×13 k-mesh for the density of states): 20 s on 4 vCPUs (AMD EPYC)."]}}